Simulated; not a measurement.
{"formula": "K3Mo2Cl9", "space_group": "P6_3/m", "property": "Bader charges", "method": {"name": "r²SCAN+U+rVV10 (U = 2.7 eV on Mo), with Bader's analysis of the density", "program": "our DFT code", "known_error": "In our tests on over 100 crystals, our DFT code's and VASP's mean charges of an element differed by 0.01 e in the median, and by about 0.3 e at most, in perchlorates, where our DFT code's match a calculation with all the electrons."}, "notes": ["A Bader charge is not an oxidation state: in a salt it's usually smaller, and in an alloy it also counts how the atoms share the space.", "Our own script averages the atoms' charges, and gives any maximum of the density on a bond between two like atoms of a non-metal or metalloid to those atoms.", "The remaining notes are on the crystal's structure and ground state.", "r²SCAN+U+rVV10 can choose the wrong magnetic order, or give one to a crystal that really has none."], "caution": "The crystal's structure or ground state is in some doubt; see the notes after the results.", "values": {"mean_charges_e": {"K": 0.89, "Mo": 1.7, "Cl": -0.67}, "mean_basin_volumes_Å3": {"K": 22.2, "Mo": 13.7, "Cl": 30.7}}, "structure": {"cell": {"a": 6.967, "c": 17.639}, "sites": [["K", "2a", 0, 0, 0.25], ["K", "4f", "1/3", "2/3", 0.0611], ["Mo", "4f", "1/3", "2/3", 0.6616], ["Cl", "6h", -0.0046, 0.4574, 0.25], ["Cl", "12i", 0.1245, 0.3378, 0.5868]], "relaxed_in": "r²SCAN+U+rVV10 (U = 2.7 eV on Mo)", "starting_structure": "a measured one from the Crystallography Open Database"}, "ground_state": {"method": "r²SCAN+U+rVV10", "program": "our DFT code", "energy_above_hull_meV_per_atom": 16, "magnetic_order": "antiferromagnetic"}, "notes_on_the_results": {"notes": ["The remaining notes are on the crystal's structure and ground state.", "Its cell's c ends 6% longer than in the measured structure from which it began, which is beyond the usual error.", "The gap in r²SCAN+U+rVV10 may be too narrow, but a U on Mo or W can also open a gap in a crystal that is really a metal.", "A U works against bonds between atoms of Mo or W, and favours moments in their place: in our tests with r²SCAN, it removed the pairs of MoO₂'s measured structure, and took the real La₂Mo₂O₇ from 9 to 67 meV per atom above the hull. Here such atoms have moments and lie near enough to bond, so those moments, the structure and any gap may be false, and the crystal may seem more stable than it is."]}, "run_times": {"this_property": ["Our DFT code, r²SCAN+U+rVV10 single point with Bader charges (28 atoms, 108 k-points, spin-polarised): 92 s on 16 vCPUs (AMD EPYC)."]}}